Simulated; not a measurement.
{"formula": "V2O3", "space_group": "R-3c", "property": "the elastic constants, and the bulk, shear and Young's moduli", "method": {"name": "small strains, starting from the crystal as relaxed in BLYP", "program": "our DFT code", "run_in": "BLYP", "as_run": ["Our DFT code strained the relaxed crystal, in BLYP."], "in_general": "The cell is strained slightly along each independent direction, its atoms are relaxed, and the elastic constants are read from the stresses, in the ground state's own method and magnetic order. The moduli are Hill's means for a dense polycrystal at 0 K. They say how a perfect crystal gives at first, and nothing of when it yields or breaks. Our DFT code, VASP or ABINIT gives the forces and stresses, and our own scripts fit the constants to them. Outside our DFT code they also relax the atoms, and they correct VASP's stress for its cutoff.", "caveats": ["The ground state's runs didn't search the filling of the open d or f shell, so a state of lower energy, perhaps with a gap, may have been missed."]}, "notes": ["Our DFT code strained the relaxed crystal, in BLYP."], "structure": {"cell": {"a": 4.971, "c": 14.352}, "sites": [["V", "12c", 0, 0, 0.1556], ["O", "18e", 0.3182, 0, 0.25]], "relaxed_in": "BLYP", "starting_structure": "a measured one from the Crystallography Open Database"}, "values": {"bulk_modulus_in_GPa": 194, "shear_modulus_in_GPa": 94, "Young's_modulus_in_GPa": 242}, "notes_on_the_results": {"notes": ["Elastic constants in GPa (atoms relaxed under strains of about 2%, x along a and y in the plane of a and b, averaged over magnetic domains): C₁₁ = 291, C₁₂ = 123, C₁₃ = 151, C₃₃ = 322, C₄₄ = 118, C₁₄ = −13.2.", "A polycrystal, by Hill's mean: bulk modulus 194 GPa, shear modulus 93.7 GPa, Young's modulus 242 GPa, Poisson's ratio 0.29."]}, "run_times": {"this_calculation": ["Our DFT code, BLYP relaxation in a fixed cell for the elastic constants, 9 runs (20 atoms, 693 k-points, spin-polarised): from 2.6 min (5 steps) to 14 min (7 steps) on 16 vCPUs, summing to 59 min."]}}